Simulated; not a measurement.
{"formula": "InGa3O6", "space_group": "P-1", "property": "point defect", "of": {"defect": "In on Ga's site", "site": ["Ga", "2i", 0.4222, 0.6883, 0.8169]}, "method": {"name": "HSE06 supercell at one k-point, with the atoms held where r²SCAN left them after a search in PBEsol, and corrected for its size", "program": "VASP 6.6.1, with our DFT code for the band gap and the permittivities, and pydefect 0.10.1 for the correction", "known_error": "This sort of defect wasn't checked systematically, but donors' levels deeper than 0.1 eV were 0.3 eV from measured ones on average, and anion vacancies' 0.5 eV."}, "notes": ["An electron that might trap itself beside it wasn't sought.", "The remaining notes are on the crystal's structure and ground state.", "The gap in r²SCAN is typically 20 to 30% too narrow, by our tests."], "caution": "Some of these results are doubtful; see the notes after them.", "structure": {"cell": {"a": 6.289, "b": 6.498, "c": 6.677, "alpha": 72, "beta": 61.95, "gamma": 75.79}, "sites": [["In", "2i", 0.0768, 0.3118, 0.195], ["Ga", "2i", 0.1081, 0.1729, 0.7089], ["Ga", "2i", 0.4052, 0.8117, 0.2941], ["Ga", "2i", 0.4222, 0.6883, 0.8169], ["O", "2i", 0.0628, 0.6664, 0.0614], ["O", "2i", 0.1295, 0.9665, 0.2635], ["O", "2i", 0.2392, 0.3233, 0.4042], ["O", "2i", 0.3013, 0.6778, 0.6035], ["O", "2i", 0.3683, 0.0101, 0.7688], ["O", "2i", 0.4555, 0.3527, 0.9321]], "relaxed_in": "r²SCAN", "starting_structure": "an ordered model of a disordered alloy, made by putting other elements into a structure from the Materials Project or the Crystallography Open Database and relaxing it with the learned potential PET-OMat"}, "values": {"stable_charges": null, "transition_levels": null}, "ground_state": {"method": "r²SCAN", "program": "our DFT code", "energy_above_hull_meV_per_atom": 12, "magnetic_order": "none"}, "notes_on_the_results": {"notes": ["Charges from +2 to −2 were calculated, in a supercell of 80 atoms whose images lie 9.7 Å apart. There, at one mean-value k-point, away from Γ, VASP relaxed 16 defect structures with PBEsol, and then, with r²SCAN, the best at each charge that the defect held. A relaxation stops, often at its first step in the second functional, once it is predicted to gain under 4 meV more in the first or 8 meV in the second, and that gain is counted. One that runs out of steps may have up to 50 meV left. The size correction (after Kumagai and Oba) uses a static permittivity of 9.4 to 12.1 by axis. Of three sites it is on the one that is lowest at a charge of 0, by 0.51 and 0.55 eV in PBEsol. Its other charges were started only there, and on another site its levels may differ.", "VASP then ran HSE06 on two of the defect's structures and on the perfect cell, with the atoms held. Those are the states that were stable in r²SCAN or might become so, and the hybrid hasn't tested any other charge. The valence-band top is the perfect cell's highest level, moved by r²SCAN's step from its k-point to the true top, and the gap of 3.8 eV is HSE06's by our DFT code.", "Its levels in HSE06 aren't settled, since the study in r²SCAN, with self-interaction taken out, traps a hole on it, and the hybrid binds it less than that study does, and by under 0.6 eV if at all, on a structure from that study.", "Counting from the valence-band top, the study from r²SCAN's energies, in the same gap, has (+1/0) at 0.67 eV. That study's energy at a charge of +1 isn't plain r²SCAN's, whose self-interaction tends to spread a carrier. The trapped hole's energy is taken from its orbital, as calculated in the same structure without that carrier. Not all of that study's levels are settled.", "These further numbers aren't settled. By HSE06's own states, at +1 and 0, (+1/0) lies 0.25 eV above the valence-band top."]}, "run_times": {"this_property": ["Our DFT code, r²SCAN single point (20 atoms, 48 k-points): 10 s on 4 vCPUs (AMD EPYC).", "Our DFT code, HSE06 single point with band energies (20 atoms, 48 k-points, bands at 3 k-points): 2.9 min on 16 vCPUs (AMD EPYC).", "Our DFT code, r²SCAN single point with band energies (20 atoms, 100 k-points, bands at 4 k-points): 9 s on 16 vCPUs (AMD EPYC).", "Our DFT code, r²SCAN DFPT Γ-point phonons, permittivity and Born charges with their ground state (20 atoms, 80 k-points, 80-point k-mesh for the density and further k-points of its own for the field's response): 2.5 min on 16 vCPUs (AMD EPYC).", "pydefect, finite-size charge corrections, 21 runs: 2 to 5 s each on 4 vCPUs, summing to 58 s.", "Its runs, timed or not, include those on the perfect crystal, and the semilocal search for the defect's structures."]}}